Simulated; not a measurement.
{"formula": "Zr3Ir2Si3", "space_group": "Cmcm", "property": "Mössbauer parameters", "of": {"nucleus": "193Ir"}, "method": {"name": "r²SCAN", "program": "dft", "known_error": "These runs use's own PAW data, which differ from the ground state's."}, "notes": ["Spin–orbit coupling is left out, which can move the gradients at and beside Ir. In our tests it moved some heavy elements' by next to nothing, and Bi's in Bi₂Se₃ by over half.", "Where the asymmetry is near 1, the signs and Vzz's axis say little."], "structure": {"cell": {"a": 3.948, "b": 10.372, "c": 12.998}, "sites": [["Zr", "4c", 0, 0.1406, 0.25], ["Zr", "8f", 0, 0.4289, 0.1182], ["Ir", "8f", 0, 0.2784, 0.5827], ["Si", "4c", 0, 0.8404, 0.25], ["Si", "8f", 0, 0.1033, 0.042]], "relaxed_in": "r²SCAN", "starting_structure": "a guess, made by putting other elements into another crystal's structure, and relaxing or resizing it with learned potentials"}, "values": {"sites": {"Ir": {"isomer_shift_mm_per_s": 0.24, "quadrupole_splitting_mm_per_s": 1.14, "Vzz_1e21_V_per_m2": 6.44, "asymmetry": 0.97}}}, "ground_state": {"method": "r²SCAN", "program": "dft", "energy_above_hull_meV_per_atom": 41, "magnetic_order": "none"}, "notes_on_the_results": {"notes": ["The parameters are for atoms at rest. Velocities are for the γ ray of 73 keV. The splitting has the sign of eQVzz, for the ground level's tabulated quadrupole moment Q of +751 mb (Stone, IAEA, INDC(NDS)-0833, 2021).", "At Ir the asymmetry is so near 1 that the quadrupole splitting and Vzz have no sign.", "By Löwdin's projections in the DFT code, Ir's d orbitals hold 8.07 electrons, and dxy + dx²−y² − (dxz + dyz)/2 − dz² is −0.01, with z along the axis of Vzz. These counts move charge from anions to cations, so they compare only between sites with like neighbours, and to about 0.03 electron. A positive imbalance makes Vzz more positive, but uneven p orbitals, which aren't counted, often outweigh it.", "The isomer shift is against Ir metal, from the density at the nucleus by a straight line that is fitted to the measured shifts of 7 sites. So few sites make the known error itself unsure, and five of them are complex ions, which we calculated in salts of our own choice."]}, "run_times": {"this_property": ["r²SCAN single point with electric field gradients (16 atoms, 768 k-points): 69 s on 4 vCPUs (Intel Xeon).", "r²SCAN single point with electric field gradients on a coarser k-mesh as a check (16 atoms, 450 k-points): 84 s on 4 vCPUs (Intel Xeon).", "r²SCAN single point (16 atoms, 450 k-points): 18 s on 16 vCPUs (AMD EPYC).", "Together these used 15 vCPU-minutes."]}}